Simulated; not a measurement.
{"fragment": "SiClN(C(CH3)(NCH(CH3)2))(CH(CH3)2)", "formula": "SiC8H17N2Cl", "face": "NiSi₂(111)", "about": "Part of a network of reactions for the thermal atomic layer deposition of NiSi2 on itself. The slab was cut from the crystal at rev-vdW-DF2's lattice (a = 5.437 Å), and is 10.9 Å thick, with its lowest 50% of atoms held and Si outermost. In rev-vdW-DF2 it had the lowest surface energy of 18 endings of 9 low-index faces that aren't polar, each in its smallest cell, at chemical potentials midway between those of the film's equilibria with its two neighbouring solids. In rev-vdW-DF2's tests of this slab with Cl, CO and an adatom, a finer k-mesh than the energies' moved an energy of adsorption by up to 0.02 eV (2.5%), a wider cell (where the site was the same) by 0.009 eV (1.1%), and more held layers by 0.01 eV (1.2%), where the percentages are of those energies' mean size.", "method": "Plane-wave PAW DFT. rev-vdW-DF2 made the structures and vibrations, from starts that learned potentials proposed, and r²SCAN+rVV10, optB88-vdW and RPBE are single points on those structures. optB88-vdW is close kin to rev-vdW-DF2, so their agreement shows little, and RPBE has no dispersion, so it binds large fragments too weakly. A star marks what is adsorbed. Each fragment is alone in its cell on a clean face, where a film that grows is crowded and rough. Energies are electronic, with no zero-point energy unless they say so. The slab is Ni48Si96, with its lowest 72 atoms held, in a cell of 1.54 nm² by 30 Å, with a dipole correction. Its k-mesh is 2×2 shifted for structures and 2×2 shifted for energies, which are extrapolated from a Gaussian smearing of 0.2 eV. Each energy had a search for lower electronic states. rev-vdW-DF2's also tested for a magnet, and the other methods have spin only where it found one. Free molecules and solids were relaxed in rev-vdW-DF2 too, in cells and meshes of their own, and each method has one cutoff for them and the slab. Atoms count as bonded within 1.22 times the sum of their covalent radii plus 0.1 Å, and hollows of different stacking aren't told apart. Wavenumbers are with the slab held still, so by the reduced mass the stretch of a bond to one of its atoms is too low, by up to about half where that atom is much the lighter.", "search": "The learned potential PET-MAD relaxed 64 starts, which were made by docking it at random sites. It then tried 32 changes to the lowest. Another learned potential relaxed 96 more starts. DFT relaxed 4 of the proposed structures.", "known_errors": ["Against 9 binding energies of H, O and small molecules on Ru, Rh and Ir, derived from measurements, the mean absolute error was 0.33 eV (29% of the mean size) in rev-vdW-DF2, 0.49 (43%) in r²SCAN+rVV10, 0.33 (29%) in optB88-vdW and 0.29 (25%) in RPBE. In rev-vdW-DF2, all of them were too strong. RPBE's error is mostly that of NH₃ and two alkanes, which it binds too weakly or not at all. In rev-vdW-DF2, 7 differences between them of over 0.2 eV (0.61 on average) were 25% off, and 100% had the right sign. So rev-vdW-DF2 missed our pass mark (0.2 eV and 25%, with differences under 50% off and 85% right in sign). Trends between faces are barely tested. No measured case had a halogen, a precursor or a large ligand, or was on Mo or a compound.", "A random 75 early fragments were searched again, about three times as hard and from another seed. In rev-vdW-DF2 that found a state over 0.1 eV lower (3% of a mean formation energy) in 6 of them, by at most 0.8 eV. The larger ones among them had had about 50 to 65 starts on PET-MAD, where later ones have 112."], "first_starts_that_became_something_else_on_PET-MAD": {"[CH3][CH]([CH3])[N]1[C]2([CH3])[N]([CH]([CH3])[CH3])[Si]12[Cl]*": 10, "SiN(C(CH3)(NCH(CH3)2))(CH(CH3)2)* + Cl*": 2, "CH3CH(CH3)NCCH3* + SiClNCH(CH3)2*": 1, "cyclo[C(CH3)(NCH(CH3)2)N(CH(CH3)2)SiCl]*": 1, "others": 1}, "formation_energy_eV": {"reaction": "8 CH4(g) + 2 NH3(g) + SiH4(g) + HCl(g) → SiClN(C(CH3)(NCH(CH3)2))(CH(CH3)2)* + 13 H2(g)", "rev-vdW-DF2": 4.45, "r²SCAN+rVV10": 5.23, "optB88-vdW": 4.25, "RPBE": 8.18, "range": "3.93 eV, 71% of their mean size (0.98 eV without RPBE)", "signs": "agree"}, "in_rev-vdW-DF2": {"bonded": "N to 1 Si; Si to 1 Ni and 2 Si", "bonds_to_the_slab_Å": {"N6–Si(s)": [1.94], "Si18–Ni(s)": [2.24], "Si18–Si(s)": [2.28, 2.88]}, "own_bonds_Å": {"C1–C5": 1.5, "C5–N6": 1.33, "N6–C7": 1.49, "C7–C9": 1.53, "C7–C13": 1.53, "C5–N17": 1.35, "N17–Si18": 1.82, "Si18–Cl19": 2.1, "N17–C20": 1.5, "C20–C22": 1.53, "C20–C26": 1.53}, "bader_charge_e": -0.25, "bader_charges_e": {"C1": 0.03, "C5": 1.02, "N6": -1.35, "C7": 0.3, "C9": 0.01, "C13": 0.02, "N17": -1.4, "Si18": 1.33, "Cl19": -0.75, "C20": 0.3, "C22": 0.01, "C26": 0.02}, "work_function_eV": {"clean": 4.74, "with_it": 3.61}, "d_band_centre_of_the_bonded_atoms_when_clean_eV": -2.66, "largest_move_of_a_slab_atom_Å": 0.27, "poses_and_their_eV_above_it_on_the_structures_mesh": [["N to 1 Si; Si to 1 Ni and 2 Si", 0.0], ["N to 1 Si; Si to 1 Ni and 1 Si", 0.07], ["N to 1 Si; Si to 1 Ni and 2 Si", 0.09], ["N to 1 Si; Si to 1 Ni and 1 Si", 0.09]], "structure_Å": "C1 0.00 0.00 4.31; H2 0.20 0.94 4.83; H3 0.96 -0.53 4.21; H4 -0.68 -0.59 4.93; C5 -0.59 0.26 2.96; N6 -0.13 1.24 2.17; C7 0.64 2.39 2.70; H8 0.83 2.99 1.79; C9 2.03 2.06 3.26; H10 2.66 2.96 3.19; H11 2.52 1.28 2.66; H12 2.02 1.75 4.31; C13 -0.22 3.29 3.59; H14 -0.50 2.82 4.55; H15 0.34 4.21 3.82; H16 -1.14 3.58 3.07; N17 -1.63 -0.47 2.51; Si18 -2.87 0.43 1.53; Cl19 -3.86 1.53 3.02; C20 -2.01 -1.83 3.03; H21 -2.49 -2.30 2.16; C22 -0.83 -2.73 3.40; H23 -0.50 -2.62 4.44; H24 0.03 -2.56 2.74; H25 -1.14 -3.78 3.26; C26 -3.07 -1.77 4.14; H27 -3.97 -1.25 3.81; H28 -2.70 -1.26 5.05; H29 -3.35 -2.80 4.41; Si(s) -0.40 1.17 0.25; Ni(s) -2.61 1.18 -0.57; Si(s) -3.92 -0.92 0.03"}, "run_times": ["a search for a fragment's poses with the learned potential PET-MAD (173 atoms): 1,135 s on 16 vCPUs (AMD EPYC).", "relaxations with a learned potential, and not DFT (173 atoms): 35 s on one shared H100.", "rev-vdW-DF2 relaxation of a slab, 5 runs (144 to 173 atoms): 56 to 2,117 s each on 16 vCPUs (AMD EPYC, Intel Xeon).", "rev-vdW-DF2 single point on a slab, with a search for lower electronic states, 4 runs (144 to 173 atoms): 43 to 868 s each on 16 vCPUs (AMD EPYC, Intel Xeon).", "r²SCAN+rVV10 single point on a slab, with a search for lower electronic states, 2 runs (144 to 173 atoms): 229 to 449 s each on 16 vCPUs (AMD EPYC, Intel Xeon).", "optB88-vdW single point on a slab, with a search for lower electronic states, 2 runs (144 to 173 atoms): 49 to 58 s each on 16 vCPUs (AMD EPYC).", "RPBE single point on a slab, with a search for lower electronic states, 2 runs (144 to 173 atoms): 35 to 55 s each on 16 vCPUs (AMD EPYC).", "rev-vdW-DF2 force constants of an adsorbate by finite differences in the DFT code, 5 runs (173 atoms): 1,161 to 5,255 s each on 16 vCPUs (AMD EPYC, Intel Xeon)."]}